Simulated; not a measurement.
{"formula": "La2AsBr2", "space_group": "P-3m1", "property": "orbital make-up of the electronic states", "method": {"name": "r²SCAN+rVV10, with Löwdin's projections of the states", "program": "our DFT code", "known_error": "In our tests on 61 crystals, our DFT code and VASP agreed within 0.05 eV on a centre and 1 point on a share nine times in ten, but another choice of orbitals often changes a share by 10 to 60% of itself, and typically moves a centre by 0.1 eV, or by 0.3 for an early metal's d and 0.7 for a metal's p."}, "notes": ["Our DFT code projects the states on free atoms' orbitals, made orthogonal by Löwdin's method, and our own script averages over energy, so counts and shares are approximate.", "A shell's centre is the mean energy of the middle 80% of its filled states, over all its element's atoms, and its marks are the means around their 10% and 90% points. Its count includes its share of the bonds, so a formally empty shell has one too.", "Energies are from the Fermi level, and states are counted down to −12 eV, or −17 for La 5d, As 4s, As 4p and Br 4p. A shell may have gaps between its marks, so its centre is a mean and needn't be a level. Weight in a distant band can pull a mark far out, and the centre too.", "Densities of states are of both spins, and are converged to about 5%, except beside narrow peaks and in dips. Those at the Fermi level are averaged over about 0.1 eV, so beside a steep edge they take in its tail.", "The rest of the states lies in shells that aren't named, such as most elements' outer s, or in no orbital, as between the atoms. Most metals' empty p shells aren't projected on, so their neighbours' counts and shares take in part of that weight.", "The d shell of La is wide enough to take in part of the neighbours' states, so its weight in the filled states and at the Fermi level can be too high.", "The f shell of La is empty in the free atom, so its count is mixed in from other states, and its weight in the filled states and at the Fermi level depends much on the projection.", "These states are calculated without spin–orbit coupling, which would split Br 4p."], "values": {"filled_shells": {"La 5d": {"electrons_per_atom": 1.9, "centre_eV": null, "lower_mark_eV": null, "upper_mark_eV": -0.3}, "La 4f": {"electrons_per_atom": 0.2, "centre_eV": -2.78, "lower_mark_eV": -5.4, "upper_mark_eV": -0.2}, "As 4s": {"electrons_per_atom": 1.4, "centre_eV": -10.71, "lower_mark_eV": -10.8, "upper_mark_eV": -10.7}, "As 4p": {"electrons_per_atom": 3.7, "centre_eV": -2.75, "lower_mark_eV": -3.4, "upper_mark_eV": -2.4}, "Br 4p": {"electrons_per_atom": 5.3, "centre_eV": -4.85, "lower_mark_eV": -5.5, "upper_mark_eV": -4.1}}, "states_at_the_fermi_level_per_eV_per_atom": 0.34, "mean_states_per_eV_per_atom_in_ranges_from_the_fermi_level": {"−1.5 to 0 eV": 0.13, "−0.3 to 0 eV": 0.32, "0 to 0.3 eV": 0.4, "0 to 1.5 eV": 0.81}, "shares_at_the_fermi_level_percent": {"La 5d": 78, "La 4f": 12, "Br 4p": 5, "As 4p": 3, "the rest": 3}, "states_at_the_fermi_level_per_eV_per_atom_of_its_element": {"La 5d": 0.66, "La 4f": 0.099, "As 4s": 0.0, "As 4p": 0.045, "Br 4p": 0.039}}, "structure": {"cell": {"a": 4.317, "c": 10.024}, "sites": [["La", "2d", "1/3", "2/3", 0.1683], ["As", "1a", 0, 0, 0], ["Br", "2d", "1/3", "2/3", 0.6496]], "relaxed_in": "r²SCAN+rVV10", "starting_structure": "a calculated one, made by putting other elements into a structure from the Materials Project or the Crystallography Open Database and relaxing it with the learned potential PET-OMat"}, "ground_state": {"method": "r²SCAN+rVV10", "program": "our DFT code", "energy_above_hull_meV_per_atom": 0, "magnetic_order": "none"}, "notes_on_the_results": {"notes": ["Part of La 5d lies far down, among the s bands, which pull its lower mark down to −8.9 eV, and can pull its centre too, which comes out at −3.31 eV, so neither is given as a value.", "Within 1.5 eV of the Fermi level the density of states, per eV and atom and averaged over about 0.1 eV, is highest (4.22) at the upper end of that range. Unaveraged, it is under 0.002, as in a gap or a very light band, from about −2.30 to −0.80 eV."]}, "run_times": {"this_property": ["Our DFT code, r²SCAN+rVV10 single point with density of states (5 atoms, 400 k-points, 2,268-point k-mesh for the density of states): 12 s on 16 vCPUs (Intel Xeon)."]}}